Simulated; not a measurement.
{"formula": "YCrO4", "space_group": "I4_1/amd", "property": "the elastic constants, and the bulk, shear and Young's moduli", "method": {"name": "small strains, starting from the crystal as relaxed in LDA", "program": "our DFT code", "run_in": "LDA", "as_run": ["Our DFT code strained the relaxed crystal, in LDA."], "in_general": "The cell is strained slightly along each independent direction, its atoms are relaxed, and the elastic constants are read from the stresses, in the ground state's own method and magnetic order. The moduli are Hill's means for a dense polycrystal at 0 K. They say how a perfect crystal gives at first, and nothing of when it yields or breaks. Our DFT code, VASP or ABINIT gives the forces and stresses, and our own scripts fit the constants to them. Outside our DFT code they also relax the atoms, and they correct VASP's stress for its cutoff.", "caveats": ["The ground state's runs didn't search the filling of the open d or f shell, so a state of lower energy, perhaps with a gap, may have been missed."]}, "notes": ["Our DFT code strained the relaxed crystal, in LDA."], "caution": "Some of these results are doubtful; see the notes after them.", "structure": {"origin_choice": 2, "cell": {"a": 7.011, "c": 6.145}, "sites": [["Y", "4a", 0, 0.75, 0.125], ["Cr", "4b", 0, 0.25, 0.375], ["O", "16h", 0, 0.0662, 0.2002]], "relaxed_in": "LDA", "starting_structure": "a measured one from the Crystallography Open Database"}, "values": {"bulk_modulus_in_GPa": 150, "shear_modulus_in_GPa": 49, "Young's_modulus_in_GPa": 132}, "notes_on_the_results": {"notes": ["Elastic constants in GPa (atoms relaxed under strains of about 2%, x along a and y in the plane of a and b): C₁₁ = 258, C₁₂ = 65.0, C₁₃ = 97.9, C₃₃ = 334, C₄₄ = 47.1, C₆₆ = 13.8.", "A polycrystal, by Hill's mean: bulk modulus 150 GPa, shear modulus 48.9 GPa, Young's modulus 132 GPa, Poisson's ratio 0.35. The crystal is so anisotropic that the mean is only a rough guide, since Reuss's and Voigt's bounds put the shear modulus between 36.9 and 60.9 GPa."]}, "run_times": {"this_calculation": ["Our DFT code, LDA relaxation in a fixed cell for the elastic constants, 5 runs (12 atoms, 12×12×12 k-mesh, spin-polarised): from 22 s (3 steps) to 5.6 min (7 steps) on 16 vCPUs, summing to 15 min."]}}